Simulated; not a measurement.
{"formula": "Sc2VPd9", "space_group": "P4/mmm", "property": "relaxed structure and formation energy", "method": {"name": "r²SCAN", "program": "dft", "known_error": "On magnetic metals in our tests, it missed measured formation enthalpies by 0.08 eV per atom and volumes by 2% on average. Its competing phases and elements may have used any of our builds. Put on one zero, their energies agreed within 0.13 meV per atom in nine of ten, but about one magnetic run in fifty ended in another state."}, "notes": ["A learned potential took the relaxation's first steps, and DFT finished it. No distortion of lower symmetry was looked for, except any that an order of spins or orbitals brings, so the crystal may be unstable against one.", "The hull is built from a list of measured and predicted phases of these elements, in the same method. Most of those were relaxed by a learned potential and then loosely by DFT, which in a few left the potential's cell as it was.", "In our tests the cohesive energies of 22 transition metals missed by 0.4 eV per atom on average, and a compound carries its elements' errors in proportion.", "The states at the Fermi level are averaged over about 0.1 eV.", "A label such as Pd1 counts that element's sites, in the structure's order.", "The formation energy is relative to hcp Sc (ferromagnetic in r²SCAN, unlike the real metal; the moments lower that metal by about 40 meV per Sc atom), bcc V and fcc Pd (ferromagnetic in r²SCAN, unlike the real metal; the moments lower that metal by about 10 meV per Pd atom).", "Our list of phases has no other structure of this formula, so none was compared.", "r²SCAN can give a metal moments that are too large, or that the real one lacks, and can choose the wrong order."], "values": {"formation_energy_eV_per_atom": -0.676, "energy_above_hull_meV_per_atom": 0, "cohesive_energy_eV_per_atom": 4.81, "band_gap_eV": 0.0, "states_at_fermi_level_per_eV_per_atom": 0.43, "unenhanced_sommerfeld_coefficient_mJ_per_K2_per_mol_of_atoms": 1.0, "density_g_per_cm3": 9.95, "volume_Å3_per_atom": 15.28, "magnetic_order": "antiferromagnetic", "kind_of_order_is_decided_in_this_method": true, "net_moment_μB_per_formula_unit": 0.0, "dimensions_of_bonding": 3, "is_polar": false, "nearest_neighbours_Å": {"Pd–Pd": 2.72, "V–Pd": 2.72, "Sc–Pd": 2.78}, "neighbours": {"Sc": "12 Pd (4 at 2.78, 4 at 2.79 and 4 at 2.86 Å) [cuboctahedron]", "V": "12 Pd (8 at 2.72 and 4 at 2.78 Å) [cuboctahedron]", "Pd1": "8 Pd at 2.72 Å and 4 V at 2.78 Å [cuboctahedron]", "Pd2": "8 Pd (4 at 2.78 and 4 at 2.82 Å) and 4 Sc at 2.79 Å [cuboctahedron]", "Pd3": "4 Sc at 2.78 Å and 8 Pd at 2.82 Å [cuboctahedron]", "Pd4": "2 V at 2.72 Å, 8 Pd (2 at 2.72, 4 at 2.78 and 2 at 2.82 Å) and 2 Sc at 2.86 Å [cuboctahedron]"}, "shortest_distances_of_other_pairs_Å": {"Sc–Sc": 3.93, "V–V": 3.93, "Sc–V": 3.95}, "lowest_mixture_of_other_formulas": [{"formula": "Sc3VPd12", "space_group": "P4/mmm", "share_of_atoms": 0.889, "formation_energy_eV_per_atom": -0.723, "structure_is_from": "Alexandria"}, {"formula": "VPd3", "space_group": "I4/mmm", "share_of_atoms": 0.111, "formation_energy_eV_per_atom": -0.278, "structure_is_from": "the Materials Project"}], "energy_above_that_mixture_meV_per_atom": -2}, "structure": {"cell": {"a": 3.935, "c": 11.847}, "sites": [["Sc", "2g", 0, 0, 0.3335], ["V", "1a", 0, 0, 0], ["Pd", "1c", 0.5, 0.5, 0], ["Pd", "2e", 0, 0.5, 0.5], ["Pd", "2h", 0.5, 0.5, 0.3292], ["Pd", "4i", 0, 0.5, 0.1584]], "relaxed_in": "r²SCAN", "before_relaxation": {"source": "a calculated one from the Alexandria database", "space_group": "P4/mmm", "cell": {"a": 3.964, "c": 11.904}, "sites": [["Sc", "2g", 0, 0, 0.3341], ["V", "1a", 0, 0, 0], ["Pd", "1c", 0.5, 0.5, 0], ["Pd", "2e", 0, 0.5, 0.5], ["Pd", "2h", 0.5, 0.5, 0.3282], ["Pd", "4i", 0, 0.5, 0.1564]]}}, "notes_on_the_results": {"notes": ["The relaxed crystal is itself among the listed phases, one from Alexandria."]}, "run_times": {"relaxation_and_ground_state": ["The learned potential PET-OMat, first guess at the structure, which DFT may not use (12 atoms): 8 s on 4 vCPUs (AMD EPYC).", "r²SCAN single point, 6 runs (12 atoms): from 13 s (243 k-points, light settings) to 53 s (200 k-points, spin-polarised, light settings) on 4 vCPUs (AMD EPYC), summing to 2.5 min.", "r²SCAN single point, 7 runs (spin-polarised): from 14 s (24 atoms, 100 k-points, light settings) to 33 s (24 atoms, 128 k-points, light settings) on 16 vCPUs (AMD EPYC), summing to 2.7 min.", "r²SCAN relaxation, 3 runs (spin-polarised): from 22 s (12 atoms, 196 k-points, 5 steps) to 25 s (24 atoms, 100 k-points, 4 steps) on 16 vCPUs (AMD EPYC), summing to 70 s.", "r²SCAN single point with band energies (24 atoms, 243 k-points, bands at 65 k-points, spin-polarised): 70 s on 16 vCPUs (AMD EPYC).", "Together these used 91 vCPU-minutes."]}}